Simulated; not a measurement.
{"film": "amorphous InGaZnO₄ of low density (4.75 g/cm³)", "defect": "one H in an oxygen vacancy", "method": "Plane-wave PAW DFT in VASP 6.6.1, with the potentials In_d, Ga_d_GW, Zn, O and H, at 450 eV, in a periodic amorphous cell of about 72 metal atoms, made self-consistent at the one k-point (¼, ¼, ¼). Each run begins with a rough one in PBEsol, which in a charged cell gives a BRMIX warning, as it starts from neutral atoms. Every run is a single point at a structure that r²SCAN relaxed in our DFT code, in a cell that a learned potential had quenched. A defect's structure is a minimum from a search about one site. It needn't be the lowest there, nor its charge the stable one. The cell has one defect for about 100 O, and a uniform background cancels any charge. Its O are matched to the perfect film's by the least movement, which also names any vacant site, and a distance from the defect is from the nearest of that site and its H. r²SCAN and LAK are meta-GGAs, and HSE06 is a screened hybrid. A quadrupole coupling, as NMR sees it, is C_Q = eQV_zz/h, where V_zz is the largest principal value in size of the electric field gradient at the nucleus, with the atoms at rest and no spin. η is that tensor's asymmetry, from 0 to 1, and near 1 the sign of C_Q means little. Q is 2.85783 for ²H, −25.58 for ¹⁷O, 772 for ¹¹⁵In, 107 for ⁷¹Ga and 122 for ⁶⁷Zn, in mb (Pyykkö, Mol. Phys. 116, 1328, 2018), the last good to 8%. The cores are frozen, so their polarisation is left out. The atoms described are any H, any hydroxyl's O, the nearest metal to any H on metal and, where electrons are trapped, the nearby metal or pair of metals whose spheres gain most s electrons in r²SCAN. Beside an H, those must also match the metals that hold the electrons in our DFT code. If that leaves no O or no metal, the most changed one is added, which is that within 4 Å whose 1s level the defect moves most, up or down. In, Ga and Zn count as bonded to O within 2.65, 2.35 and 2.5 Å, and to H within 2.45, 2.2 and 2.25, and H to O within 1.3.", "film's_making": "The film is modelled by 8 cubic, periodic and stoichiometric cells of 168 atoms, with no surface and no hydrogen of their own. A learned potential cooled each from a melt, at 10 K/ps from 1,900 to 700 K, in a swollen box that it then released, which left it less dense, with wider voids. r²SCAN relaxed the cells to zero pressure, though a cube keeps a shear stress of about 1 GPa, and aged them: it put a vacancy (neutral, and +2) or a proton at each O, or a hydride beside each metal atom, relaxed, undid that and relaxed again, and kept any form that was over 0.04 eV lower with no O–O or metal–metal bond. A wider search can still find lower ones. A sputtered or ALD film isn't made so, and its structure may differ.", "known_errors": "Against PySCF's r²SCAN with all electrons in 11 small molecules, the gradients at In, Ga and Zn were on average 10 to 12% too small with the usual potentials, and 2 to 4% with semicore ones, which free the next s and p shells. With either they were about 4% too small at O, and 3% too large at H. In four cells of amorphous InGaZnO₄, semicore potentials raised In's by 10%, Ga's by 9% and Zn's by 4%. No value here is corrected for that. In five defects' cells with the usual potentials, a cutoff of 600 eV or four k-points moved an element's in r²SCAN by under 1% on average. No larger cell was tried, and no second code has repeated a film.", "lab_check": "Against seven measured couplings of Zn, Ga and O in crystalline oxides and hydroxides, r²SCAN's median miss was 20%, which misses our bar of 15%, LAK's 20% and HSE06's 18%. r²SCAN's were 20 to 26% too small at three Ga, 43% at the one Zn, and up to 17% too large at three O. With semicore potentials, which we tried afterwards, its median miss was 18%. We found none at In or H, or in a film.", "series": "Quadrupole couplings: single H atoms in oxygen vacancies in amorphous InGaZnO₄ of low density (4.75 g/cm³)", "cell": {"name": "cell 1, site 100", "atoms_with_no_defect": "In24 Ga24 Zn24 O96", "side_Å": 13.92, "film's_density_g/cm³": 4.75}, "charge": "−1", "hydrogen_is": "H on metal", "metals_about_the_vacant_site_in_the_perfect_film": "InGaZn2", "atoms_within_4_Å_of_the_defect_or_described_below,_by_their_numbers_in_this_cell,_xyz_in_Å": "the vacant site: 0.22 0.42 -0.30; H 167: 0.00 0.00 0.00; Ga 26: 0.71 -1.47 -0.33; Zn 67: 0.07 1.50 1.06; O 155: 0.85 2.51 -0.41; Zn 53: -0.32 1.91 -1.90; O 164: 0.96 0.57 -2.43; O 79: -1.02 -2.10 -0.87; In 8: 2.49 1.25 -1.10; O 105: 1.11 0.35 2.34; O 113: 2.58 -0.78 -0.28; O 151: 0.81 -2.19 1.46; O 156: -1.75 -0.75 2.20; Zn 58: 2.42 -0.88 1.69; O 137: -1.83 2.03 1.47; Ga 46: -0.06 -1.18 2.91; In 4: -2.52 -1.80 0.53; O 93: -2.30 1.75 -1.72; O 90: 1.34 -2.46 -1.94; Ga 40: 1.31 -1.02 -3.26; O 96: -3.65 -0.30 -0.26; Ga 44: -2.57 0.80 2.71; O 152: 0.75 3.05 2.51; In 16: -3.49 1.94 0.11; Ga 45: 3.83 2.70 0.65", "about_this_form": ["A wider search in r²SCAN has since found a lower form at this site and charge.", "In r²SCAN this form's highest filled level lies over the conduction edge or within 0.3 eV of it, so in a larger cell the band may take its electrons.", "Its H is bonded as at charge +1, and metals nearby trap the two further electrons. Except in Ga-rich films with no In, such forms nearly always lie over their site's form at +1 in HSE06, even with the Fermi level at the conduction edge."], "nuclei": [{"nucleus": "²H of atom 167", "is": "an H on metal", "neighbours_(and_how_many_O_each_metal_has)": "Ga at 1.66 Å (4 O), Zn at 1.84 Å (4 O); nearest O at 2.49 and 2.62 Å", "C_Q_MHz": {"r²SCAN": 0.068, "LAK": 0.07, "HSE06": 0.071}, "η": {"r²SCAN": 0.08, "LAK": 0.07, "HSE06": 0.09}}, {"nucleus": "¹⁷O of atom 79", "is": "the most changed O within 4 Å", "neighbours_(and_how_many_O_each_metal_has)": "Ga at 1.92 Å (4 O), In at 2.04 Å (5 O), In at 2.08 Å (4 O)", "from_the_defect_Å": 2.49, "in_the_perfect_film": "Ga at 2.03 Å (5 O), In at 2.09 Å (5 O), In at 2.16 Å (4 O), Zn at 2.21 Å (4 O)", "moved_from_there_Å": 0.5, "in_the_perfect_film_in_r²SCAN": {"C_Q_MHz": -1.52, "η": 0.84}, "C_Q_MHz": {"r²SCAN": 5.32, "LAK": 4.85, "HSE06": 5.62}, "η": {"r²SCAN": 0.19, "LAK": 0.15, "HSE06": 0.22}}, {"nucleus": "⁷¹Ga of atom 26", "is": "the nearest metal to an H on metal", "neighbours": "O at 1.92, 1.94, 1.99 and 1.99 Å; H at 1.66 Å; nearest metal Zn at 2.71 Å", "from_the_defect_Å": 1.66, "in_the_perfect_film": "O at 1.87, 1.91, 1.94, 2.03 and 2.04 Å; nearest metal Zn at 2.69 Å", "moved_from_there_Å": 0.12, "in_the_perfect_film_in_r²SCAN": {"C_Q_MHz": 6.1, "η": 0.72}, "C_Q_MHz": {"r²SCAN": 13.6, "LAK": 13.8, "HSE06": 14.0}, "η": {"r²SCAN": 0.36, "LAK": 0.34, "HSE06": 0.41}}, {"nucleus": "¹¹⁵In of atom 8", "is": "a metal with a share of the trapped electrons", "neighbours": "O at 2.14, 2.18, 2.19 and 2.19 Å; nearest metal Ga at 2.64 Å", "from_the_defect_Å": 2.55, "in_the_perfect_film": "O at 2.10, 2.10, 2.14, 2.17 and 2.26 Å; nearest metal Ga at 3.03 Å", "moved_from_there_Å": 0.58, "s_electrons_gained_in_r²SCAN": 0.11, "in_the_perfect_film_in_r²SCAN": {"C_Q_MHz": 248, "η": 0.29}, "C_Q_MHz": {"r²SCAN": -226, "LAK": -238, "HSE06": -258}, "η": {"r²SCAN": 0.53, "LAK": 0.5, "HSE06": 0.49}}, {"nucleus": "⁷¹Ga of atom 45", "is": "a metal with a share of the trapped electrons", "neighbours": "O at 1.84, 1.88 and 1.88 Å; nearest metal In at 2.64 Å", "from_the_defect_Å": 4.38, "in_the_perfect_film": "O at 1.82, 1.83, 1.84 and 1.88 Å; nearest metal Ga at 2.88 Å", "moved_from_there_Å": 0.3, "s_electrons_gained_in_r²SCAN": 0.09, "in_the_perfect_film_in_r²SCAN": {"C_Q_MHz": -13.4, "η": 0.86}, "C_Q_MHz": {"r²SCAN": 10.9, "LAK": 10.0, "HSE06": 10.1}, "η": {"r²SCAN": 0.62, "LAK": 0.68, "HSE06": 0.68}}], "other_atoms_within_4_Å": {"columns": "the atom (and its neighbours), its distance from the defect in Å, C_Q in MHz in the perfect film in r²SCAN, the same here in r²SCAN, LAK and HSE06, and η here in r²SCAN", "rows": ["Zn 67 (4 O and 1 H, was 5 O) 1.74 18.7 13.3 13.5 13.7 0.70", "O 155 (In2Zn2, was In2GaZn) 2.18 4.17 -1.30 -1.19 -1.62 0.78", "Zn 53 (4 O) 2.26 27.7 20.6 21.0 21.3 0.80", "O 164 (InGaZn) 2.27 4.14 4.98 4.65 5.13 0.65", "O 105 (InGaZn2) 2.62 3.17 2.84 2.74 2.92 0.28", "O 113 (In2GaZn) 2.65 2.72 2.52 2.43 2.69 0.23", "O 151 (InGa2Zn) 2.76 -3.09 -2.30 -2.23 2.42 0.99", "O 156 (InGa2) 2.91 6.23 6.10 5.76 6.28 0.13", "Zn 58 (4 O) 3.08 29.3 24.3 24.7 25.0 0.97", "O 137 (In2GaZn) 3.10 -2.93 -2.62 -2.45 -2.76 0.55", "Ga 46 (5 O) 3.14 17.2 -12.8 -12.8 -13.2 0.97", "In 4 (4 O) 3.15 -360 -313 -309 -336 0.85", "O 93 (InGaZn2) 3.18 3.28 2.50 2.38 2.58 0.92", "O 90 (InGa3) 3.41 3.50 3.21 3.10 3.27 0.91", "Ga 40 (4 O) 3.48 27.2 25.7 25.8 26.8 0.49", "O 96 (In2Zn) 3.67 -5.01 -5.44 -5.07 -5.75 0.86", "Ga 44 (4 O) 3.82 15.8 18.2 18.4 18.9 0.52", "O 152 (In3Zn) 3.89 -3.07 3.94 3.65 4.18 0.86", "In 16 (6 O) 4.00 159 -203 -202 -215 0.67"]}, "run_times": ["r²SCAN ground state, with core levels and field gradients, in VASP, 2 runs (168 atoms): 685 to 1,115 s each on 16 vCPUs (AMD EPYC).", "LAK ground state, with core levels and field gradients, in VASP (168 atoms): 795 s on 16 vCPUs (Intel Xeon).", "HSE06 ground state, with core levels and field gradients, in VASP (168 atoms): 4,397 s on 16 vCPUs (AMD EPYC)."]}